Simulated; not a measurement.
{"formula": "MnAlPa2O8", "space_group": "C2/m", "property": "Bader charges", "method": {"name": "r²SCAN, with Bader's analysis of the density", "program": "our DFT code", "known_error": "In our tests on over 100 crystals, our DFT code's and VASP's mean charges of an element differed by 0.01 e in the median, and by about 0.3 e at most, in perchlorates, where our DFT code's match a calculation with all the electrons."}, "notes": ["Sites are numbered by element in the order of the structure's list, and are given only where an element's atoms differ by 0.05 e or more.", "A Bader charge is not an oxidation state: in a salt it's usually smaller, and in an alloy it also counts how the atoms share the space.", "Our own script averages the atoms' charges, and gives any maximum of the density on a bond between two like atoms of a non-metal or metalloid to those atoms.", "The values leave out spin–orbit coupling.", "The remaining notes are on the crystal's structure and ground state.", "Few compounds of Pa have been made, so a missing competing phase is likelier than usual.", "r²SCAN can choose the wrong magnetic order, or give one to a crystal that really has none."], "caution": "The crystal's structure or ground state is in some doubt; see the notes after the results.", "values": {"mean_charges_e": {"Mn": 1.8, "Al": 2.58, "Pa": 3.0, "O": -1.3}, "charges_of_unlike_sites_e": {"O1": -1.23, "O2": -1.36, "O3": -1.26, "O4": -1.35}, "mean_basin_volumes_Å3": {"Mn": 9.4, "Al": 3.7, "Pa": 15.5, "O": 13.5}}, "structure": {"cell": {"a": 6.732, "b": 6.37, "c": 7.112, "beta": 95.51}, "sites": [["Mn", "2a", 0, 0, 0], ["Al", "2c", 0, 0, 0.5], ["Pa", "4i", 0.4935, 0, 0.2538], ["O", "4g", 0, 0.2937, 0], ["O", "4h", 0, 0.2897, 0.5], ["O", "4i", 0.1726, 0, 0.2371], ["O", "4i", 0.2003, 0, 0.7014]], "relaxed_in": "r²SCAN", "starting_structure": "a calculated one from the Alexandria database"}, "ground_state": {"method": "r²SCAN", "program": "our DFT code", "energy_above_hull_meV_per_atom": 134, "magnetic_order": "antiferromagnetic"}, "notes_on_the_results": {"notes": ["The remaining notes are on the crystal's structure and ground state.", "Without a U, the gap in r²SCAN of a compound with moments on an open d shell can be several times too narrow."]}, "run_times": {"this_property": ["Our DFT code, r²SCAN single point with Bader charges (24 atoms, 128 k-points, spin-polarised): 37 s on 16 vCPUs (Intel Xeon)."]}}